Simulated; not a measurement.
{"formula": "RbNaCa2I6", "space_group": "R3", "property": "Bader charges", "method": {"name": "r²SCAN+rVV10, with Bader's analysis of the density", "program": "our DFT code", "known_error": "In our tests on over 100 crystals, our DFT code's and VASP's mean charges of an element differed by 0.01 e in the median, and by about 0.3 e at most, in perchlorates, where our DFT code's match a calculation with all the electrons."}, "notes": ["A Bader charge is not an oxidation state: in a salt it's usually smaller, and in an alloy it also counts how the atoms share the space.", "Our own script averages the atoms' charges, and gives any maximum of the density on a bond between two like atoms of a non-metal or metalloid to those atoms.", "The values leave out spin–orbit coupling.", "The remaining notes are on the crystal's structure and ground state.", "The gap of a halide in r²SCAN+rVV10 is typically 25 to 35% too narrow, by our tests.", "With spin–orbit coupling a gap in r²SCAN+rVV10 is usually too narrow, so it needn't be nearer the real one than the gap without."], "structure": {"cell": {"a": 8.236, "c": 21.336}, "sites": [["Rb", "3a", 0, 0, 0], ["Na", "3a", 0, 0, 0.4776], ["Ca", "3a", 0, 0, 0.2805], ["Ca", "3a", 0, 0, 0.7886], ["I", "9b", 0.0053, 0.3656, 0.5383], ["I", "9b", 0.0095, 0.593, 0.0402]], "relaxed_in": "r²SCAN+rVV10", "starting_structure": "a calculated one from the Alexandria database"}, "values": {"mean_charges_e": {"Rb": 0.83, "Na": 0.88, "Ca": 1.53, "I": -0.8}, "mean_basin_volumes_Å3": {"Rb": 29.9, "Na": 11.0, "Ca": 14.7, "I": 56.5}}, "ground_state": {"method": "r²SCAN+rVV10", "program": "our DFT code", "energy_above_hull_meV_per_atom": 51, "magnetic_order": "none"}, "run_times": {"this_property": ["Our DFT code, r²SCAN+rVV10 single point with Bader charges (10 atoms, 98 k-points): 55 s on 4 vCPUs (Intel Xeon)."]}}